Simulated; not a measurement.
{"material": "amorphous SiO₂/largely crystalline HfO₂ with an oxide layer of 50% Ce and 50% Sn", "family": "dipole layers between amorphous silica and largely crystalline hafnia", "design": {"dopant": "Sn", "codopant": "Ce", "share": 50}, "added_cations_1e14_per_cm2": {"Ce": 3.63, "Sn": 3.63}, "method": "Learned potentials made this structure. NEP89 quenched the two films, and PET-MAD relaxed them, and then, with every mass set to 25 u, melted the middle of the stack at 5000 K, held it at 3200 K for 4.5 ps, cooled it to 1400 K in 9 ps and then to 100 K, and relaxed it. r²SCAN at 500 eV (PAW, Γ point, dipole correction) then relaxed it for up to 12 steps, towards 0.12 eV/Å. Atoms tagged 0 stayed where the potentials put them, and those tagged 2 moved as one body. The undoped stacks' and crystalline oxides' values were calculated beforehand in the DFT code, with the same PAW files. A threshold shift is the vacuum step of a blank, which is the same stack with a layer of HfO₂, less this stack's.", "check_against_measurements": "This method missed its check: for six elements, differences between mean shifts were 0.32 V off, where 0.25 was allowed and predicting no change gives 0.44. That supports a large change's direction, and not its size. The other quantities are unchecked. No measured shift was compared for Ce. No measured shift was compared for Sn.", "limits": "There is no silicon channel, gate metal or fixed charge, and the layer was put at the interface by hand. The potentials have no explicit long-range electrostatics. PET-MAD's energies favour large dipoles more than r²SCAN's do, so it probably exaggerates differences between layers. The slab's free faces can set its gap. The melt's height is fixed by an assumed volume for each oxide, which the added thickness mostly repeats.", "note": "This is one small glass. Its step scatters from glass to glass by 0.6 to 1.2 V, depending on the layer, so only the mean of many is a prediction. A state's shares are as the DFT code divides it among the atoms, and another division would give other shares.", "zero_of_the_shifts": "The blank only adds HfO₂ to HfO₂, which should shift nothing, yet its vacuum step lies 0.26 ± 0.05 V from that of the stack with no layer, for an unknown cause. So the zero of these shifts is unsure by about that much, and those from the blank were mostly more negative than the measured ones.", "threshold_shift_of_all_cells_V": {"mean": -0.331, "standard_error": 0.055, "cells": 119, "mean_from_the_stack_with_no_layer": -0.073}, "r2SCAN": {"vacuum_step_hafnia_less_silica_eV": -1.186, "slab_gap_eV": 1.234, "highest_filled_state_shares": {"O": 0.95, "Si": 0.01, "Hf": 0.01, "Sn": 0.01, "Ce": 0.02}, "lowest_empty_state_shares": {"O": 0.03, "Si": 0.0, "Hf": 0.0, "Sn": 0.0, "Ce": 0.97}, "threshold_shift_V": 0.412, "largest_force_left_eV_per_angstrom": 0.079, "dopants": {"Ce": {"effective_coordination_number": 5.21, "oxygen_bond_angstrom": 2.234, "share_of_its_oxygens_on_Si": 0.4, "share_of_its_oxygens_on_Hf": 0.55}, "Sn": {"effective_coordination_number": 5.2, "oxygen_bond_angstrom": 2.035, "share_of_its_oxygens_on_Si": 0.37, "share_of_its_oxygens_on_Hf": 0.47}}, "Si_O_Si_bridges": 40, "oxygens_on_one_Si": 16, "O_O_bonds": 0}, "structure_from_the_learned_potentials": {"cell_angstrom": [10.5, 10.5, 29.0], "elements": "O O O O O O Si O O O O Si O Si O O O O O O Si Si O O O Si O O Si Si O O Si O O O Si Si O O O Si O Si O Si O O O O O Si Si Si O O Si Si O Si O Si O Si O O O Si O O O Si O O O Hf O O O Hf Hf Hf O O O Hf Hf O O O O O O O O O O O Hf O O Hf O Hf O Hf O O Hf Hf O O Hf O O Hf Hf Hf O O O O O Hf Hf Hf O O O O O O Hf O O O Hf Hf O O Hf Hf O O O Sn O O O Sn O O Sn O O O O O Ce Ce Ce Ce O O O O O Sn", "tags": "100011010110110101000100011010111101001101001011100110001101101100100010121122221211212212122221111112212112212121122112222121111212211211122212111111111111111111111111", "positions_angstrom": [[10.439, 7.435, 10.531], [0.661, 9.747, 8.063], [6.392, 0.08, 5.798], [7.056, 6.276, 7.688], [0.966, 2.703, 15.096], [7.014, 4.17, 9.76], [3.548, 4.322, 8.31], [1.792, 0.406, 15.648], [1.014, 5.761, 5.44], [1.131, 10.308, 10.548], [3.836, 3.482, 15.306], [2.032, 4.522, 5.739], [3.587, 5.603, 9.286], [6.203, 8.943, 9.744], [0.21, 8.219, 5.945], [8.576, 2.113, 9.368], [8.786, 9.761, 6.788], [0.682, 4.908, 10.03], [6.623, 9.384, 8.213], [3.448, 2.837, 8.957], [7.683, 5.137, 8.619], [5.339, 8.099, 14.2], [4.848, 4.446, 7.341], [6.923, 8.059, 5.863], [3.56, 4.6, 5.087], [10.317, 6.202, 9.462], [3.252, 0.494, 11.803], [0.083, 6.417, 7.852], [1.828, 9.664, 9.215], [8.781, 2.547, 7.812], [4.829, 3.599, 12.413], [4.844, 8.978, 12.898], [10.371, 4.839, 18.02], [7.866, 6.604, 16.361], [0.452, 0.403, 5.685], [5.446, 10.143, 10.584], [10.4, 6.648, 6.242], [6.131, 1.59, 6.366], [3.39, 6.696, 11.546], [5.106, 7.723, 9.689], [1.228, 3.154, 5.29], [4.739, 10.353, 12.036], [7.602, 1.926, 6.925], [0.953, 1.858, 6.251], [2.507, 8.178, 9.434], [5.069, 4.354, 5.734], [8.728, 5.926, 9.573], [7.542, 8.566, 10.537], [9.378, 3.594, 11.324], [2.431, 1.623, 6.861], [10.278, 2.245, 7.305], [0.763, 1.069, 14.593], [0.488, 3.844, 11.274], [3.51, 1.493, 8.053], [5.62, 2.829, 5.414], [5.017, 1.381, 7.519], [5.96, 2.495, 12.798], [8.025, 3.106, 10.55], [8.871, 6.285, 5.755], [3.638, 7.086, 9.986], [1.08, 4.501, 12.667], [7.275, 6.494, 6.096], [0.696, 5.136, 16.68], [1.705, 0.924, 11.583], [2.263, 4.556, 7.351], [8.531, 4.134, 7.681], [1.346, 2.447, 11.057], [10.399, 9.663, 6.618], [6.222, 5.468, 5.342], [3.064, 0.186, 8.862], [9.258, 8.882, 13.342], [7.186, 9.444, 6.677], [4.21, 1.27, 16.754], [4.032, 10.212, 23.9], [4.021, 9.052, 19.96], [9.313, 7.663, 19.822], [9.268, 2.566, 21.899], [7.528, 7.772, 23.855], [7.534, 10.215, 23.903], [5.779, 3.813, 23.483], [5.858, 2.826, 19.824], [7.53, 1.155, 22.378], [7.042, 4.208, 16.211], [7.698, 1.353, 20.218], [4.029, 2.519, 23.85], [9.285, 2.566, 19.676], [4.034, 6.4, 22.377], [9.281, 0.036, 22.089], [9.391, 6.09, 18.467], [4.028, 4.963, 23.908], [2.438, 9.28, 17.91], [2.274, 2.559, 21.898], [0.534, 4.959, 23.913], [9.276, 7.813, 21.897], [5.783, 0.036, 22.086], [7.558, 3.896, 19.607], [2.747, 3.697, 17.968], [9.207, 3.984, 14.454], [2.281, 7.937, 19.678], [7.494, 6.632, 20.23], [0.628, 6.789, 20.326], [5.783, 9.064, 23.475], [5.777, 2.563, 21.895], [2.187, 2.632, 19.721], [7.529, 4.964, 23.912], [7.38, 5.306, 17.911], [4.032, 3.865, 20.169], [0.524, 2.517, 23.853], [9.278, 3.814, 23.487], [5.844, 7.941, 19.703], [5.782, 5.284, 22.093], [2.612, 6.655, 18.107], [7.531, 6.403, 22.383], [3.976, 6.58, 20.253], [5.748, 9.314, 18.123], [2.284, 9.061, 23.476], [0.535, 6.397, 22.38], [7.487, 0.043, 18.344], [1.742, 1.338, 18.081], [2.29, 7.808, 21.891], [7.523, 2.521, 23.856], [4.038, 7.77, 23.848], [9.282, 5.287, 22.1], [0.354, 10.166, 17.518], [4.03, 1.15, 22.375], [8.914, 8.332, 15.286], [7.038, 1.384, 16.546], [7.733, 9.055, 19.698], [0.491, 1.598, 20.331], [0.539, 7.768, 23.847], [5.805, 1.214, 18.725], [2.282, 5.281, 22.09], [9.282, 9.066, 23.48], [7.125, 2.426, 11.675], [5.482, 3.864, 18.004], [0.532, 10.208, 23.906], [3.997, 5.202, 18.686], [4.114, 0.028, 18.501], [3.718, 1.279, 20.118], [2.279, 0.033, 22.087], [0.53, 1.149, 22.38], [2.28, 3.813, 23.483], [9.366, 1.156, 18.144], [5.783, 7.812, 21.891], [7.948, 6.205, 12.468], [5.527, 2.74, 16.143], [0.419, 8.595, 16.128], [9.172, 3.749, 17.663], [2.188, 6.02, 14.6], [0.433, 4.996, 14.622], [9.691, 6.578, 14.554], [4.238, 8.383, 15.373], [8.878, 7.813, 11.75], [6.586, 2.883, 14.251], [6.905, 8.27, 14.583], [8.746, 9.459, 17.064], [0.47, 4.029, 19.323], [9.789, 0.65, 15.105], [8.695, 2.424, 15.821], [2.389, 7.749, 16.133], [3.56, 5.195, 13.033], [7.484, 5.609, 14.367], [5.691, 6.413, 18.305], [0.979, 0.832, 13.032], [5.454, 0.976, 12.946], [5.211, 6.457, 13.901], [0.245, 9.035, 19.168], [2.53, 2.341, 16.438]]}, "structure_after_r2SCAN": {"cell_angstrom": [10.5, 10.5, 29.0], "elements": "O O O O O O Si O O O O Si O Si O O O O O O Si Si O O O Si O O Si Si O O Si O O O Si Si O O O Si O Si O Si O O O O O Si Si Si O O Si Si O Si O Si O Si O O O Si O O O Si O O O Hf O O O Hf Hf Hf O O O Hf Hf O O O O O O O O O O O Hf O O Hf O Hf O Hf O O Hf Hf O O Hf O O Hf Hf Hf O O O O O Hf Hf Hf O O O O O O Hf O O O Hf Hf O O Hf Hf O O O Sn O O O Sn O O Sn O O O O O Ce Ce Ce Ce O O O O O Sn", "tags": "100011010110110101000100011010111101001101001011100110001101101100100010121122221211212212122221111112212112212121122112222121111212211211122212111111111111111111111111", "positions_angstrom": [[10.416, 7.475, 10.509], [0.661, 9.747, 8.063], [6.392, 0.08, 5.798], [7.056, 6.276, 7.688], [0.857, 2.828, 14.804], [6.998, 4.159, 9.732], [3.548, 4.322, 8.31], [1.822, 0.519, 15.258], [1.014, 5.761, 5.44], [1.095, 10.266, 10.488], [3.755, 3.712, 14.923], [2.032, 4.522, 5.739], [3.606, 5.605, 9.287], [6.159, 9.014, 9.731], [0.21, 8.219, 5.945], [8.588, 2.084, 9.35], [8.786, 9.761, 6.788], [0.659, 4.94, 9.938], [6.623, 9.384, 8.213], [3.448, 2.837, 8.957], [7.683, 5.137, 8.619], [5.228, 8.161, 13.964], [4.848, 4.446, 7.341], [6.923, 8.059, 5.863], [3.56, 4.6, 5.087], [10.288, 6.243, 9.442], [3.143, 0.628, 11.742], [0.083, 6.417, 7.852], [1.836, 9.648, 9.173], [8.781, 2.547, 7.812], [4.76, 3.628, 12.091], [4.667, 9.047, 12.708], [10.252, 5.062, 17.698], [7.798, 6.772, 16.036], [0.452, 0.403, 5.685], [5.349, 10.244, 10.48], [10.4, 6.648, 6.242], [6.131, 1.59, 6.366], [3.309, 6.763, 11.491], [5.101, 7.759, 9.696], [1.228, 3.154, 5.29], [4.621, 10.458, 11.916], [7.602, 1.926, 6.925], [0.953, 1.858, 6.251], [2.504, 8.165, 9.348], [5.069, 4.354, 5.734], [8.709, 5.951, 9.561], [7.499, 8.737, 10.548], [9.341, 3.626, 11.262], [2.431, 1.623, 6.861], [10.278, 2.245, 7.305], [0.684, 1.191, 14.354], [0.444, 3.857, 11.135], [3.51, 1.493, 8.053], [5.62, 2.829, 5.414], [5.017, 1.381, 7.519], [5.864, 2.556, 12.583], [8.009, 3.088, 10.493], [8.871, 6.285, 5.755], [3.633, 7.108, 9.942], [1.057, 4.507, 12.513], [7.275, 6.494, 6.096], [0.544, 5.347, 16.338], [1.597, 0.978, 11.427], [2.263, 4.556, 7.351], [8.531, 4.134, 7.681], [1.281, 2.476, 10.836], [10.399, 9.663, 6.618], [6.222, 5.468, 5.342], [3.064, 0.186, 8.862], [9.171, 9.13, 13.177], [7.186, 9.444, 6.677], [4.11, 1.502, 16.354], [3.86, 10.443, 23.467], [3.842, 9.308, 19.568], [9.151, 7.942, 19.394], [9.097, 2.796, 21.466], [7.357, 8.002, 23.422], [7.362, 10.445, 23.47], [5.608, 4.044, 23.05], [5.63, 3.044, 19.413], [7.359, 1.385, 21.944], [6.979, 4.374, 15.974], [7.548, 1.57, 19.8], [3.858, 2.75, 23.417], [9.127, 2.776, 19.288], [3.863, 6.63, 21.944], [9.11, 0.266, 21.656], [9.258, 6.303, 18.112], [3.857, 5.193, 23.475], [2.268, 9.519, 17.519], [2.103, 2.79, 21.464], [0.363, 5.19, 23.479], [9.105, 8.044, 21.464], [5.612, 0.267, 21.652], [7.36, 4.093, 19.208], [2.574, 3.929, 17.548], [9.108, 4.139, 14.19], [2.088, 8.189, 19.269], [7.322, 6.83, 19.728], [0.456, 7.038, 19.898], [5.612, 9.295, 23.042], [5.606, 2.793, 21.461], [2.015, 2.876, 19.316], [7.358, 5.194, 23.479], [7.245, 5.567, 17.656], [3.836, 4.137, 19.769], [0.353, 2.748, 23.42], [9.107, 4.044, 23.054], [5.648, 8.16, 19.291], [5.611, 5.514, 21.66], [2.421, 6.901, 17.694], [7.36, 6.633, 21.949], [3.814, 6.835, 19.821], [5.588, 9.525, 17.734], [2.113, 9.292, 23.042], [0.364, 6.627, 21.947], [7.327, 0.247, 18.017], [1.572, 1.579, 17.658], [2.119, 8.039, 21.457], [7.352, 2.751, 23.422], [3.867, 8.0, 23.415], [9.111, 5.517, 21.667], [0.209, 10.41, 17.137], [3.859, 1.381, 21.942], [8.757, 8.457, 15.061], [6.92, 1.542, 16.192], [7.519, 9.287, 19.391], [0.333, 1.813, 19.898], [0.368, 7.998, 23.414], [5.643, 1.417, 18.345], [2.111, 5.512, 21.657], [9.11, 9.296, 23.047], [7.107, 2.358, 11.575], [5.261, 4.067, 17.611], [0.361, 10.439, 23.473], [3.809, 5.452, 18.269], [3.962, 0.232, 18.112], [3.576, 1.545, 19.684], [2.108, 0.264, 21.653], [0.359, 1.38, 21.947], [2.109, 4.043, 23.05], [9.198, 1.356, 17.762], [5.612, 8.042, 21.457], [7.795, 6.324, 12.197], [5.443, 2.954, 15.835], [0.256, 8.763, 15.827], [9.098, 3.927, 17.366], [2.071, 6.213, 14.319], [0.306, 5.205, 14.324], [9.582, 6.759, 14.133], [4.194, 8.477, 15.182], [8.853, 7.927, 11.683], [6.464, 3.105, 13.995], [6.8, 8.352, 14.254], [8.582, 9.56, 16.819], [0.366, 4.292, 19.01], [9.793, 0.764, 15.072], [8.607, 2.593, 15.565], [2.234, 8.006, 15.739], [3.48, 5.182, 12.881], [7.35, 5.704, 14.085], [5.51, 6.625, 17.877], [0.726, 0.952, 12.791], [5.345, 1.056, 12.858], [5.1, 6.52, 13.699], [0.102, 9.303, 18.817], [2.442, 2.554, 16.061]]}, "run_times": ["melt and quench of 2 cells with the learned potential PET-MAD, 64 runs (168 atoms): 2,200 to 5,643 s each on 4 vCPUs (AMD EPYC, Intel Xeon).", "r²SCAN relaxation, 127 runs (168 atoms): 482 to 7,716 s each on 16 vCPUs (AMD EPYC, Intel Xeon).", "HSE06 single point, 4 runs (168 atoms): 494 to 1,278 s each on 16 vCPUs (AMD EPYC, Intel Xeon)."]}